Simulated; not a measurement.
{"formula": "Ba2As2Se5", "space_group": "Ima2", "property": "Bader charges", "method": {"name": "r²SCAN+rVV10, with Bader's analysis of the density", "program": "our DFT code", "known_error": "In our tests on over 100 crystals, our DFT code's and VASP's mean charges of an element differed by 0.01 e in the median, and by about 0.3 e at most, in perchlorates, where our DFT code's match a calculation with all the electrons."}, "notes": ["Sites are numbered by element in the order of the structure's list, and are given only where an element's atoms differ by 0.05 e or more.", "A Bader charge is not an oxidation state: in a salt it's usually smaller, and in an alloy it also counts how the atoms share the space.", "Our own script averages the atoms' charges, and gives any maximum of the density on a bond between two like atoms of a non-metal or metalloid to those atoms.", "The remaining notes are on the crystal's structure and ground state.", "The gap in r²SCAN+rVV10 is typically 20 to 30% too narrow, by our tests."], "caution": "The crystal's structure or ground state is in some doubt; see the notes after the results.", "structure": {"cell": {"a": 17.941, "b": 8.052, "c": 7.665}, "sites": [["Ba", "8c", 0.124, -0.0247, 0], ["As", "4a", 0, 0, 0.4868], ["As", "4b", 0.25, 0.5085, 0.9865], ["Se", "4b", 0.25, 0.7665, 0.6946], ["Se", "8c", 0.0174, 0.7183, 0.7859], ["Se", "8c", 0.1444, 0.1347, 0.6051]], "relaxed_in": "r²SCAN+rVV10", "starting_structure": "a calculated one from the Alexandria database"}, "values": {"mean_charges_e": {"Ba": 1.49, "As": 0.5, "Se": -0.79}, "charges_of_unlike_sites_e": {"As1": 0.57, "As2": 0.43, "Se1": -0.87, "Se2": -0.83, "Se3": -0.72}, "mean_basin_volumes_Å3": {"Ba": 29.5, "As": 22.7, "Se": 34.5}}, "ground_state": {"method": "r²SCAN+rVV10", "program": "our DFT code", "energy_above_hull_meV_per_atom": 126, "magnetic_order": "none"}, "notes_on_the_results": {"notes": ["The remaining notes are on the crystal's structure and ground state.", "The crystal's relaxation moved far from the starting structure.", "The crystal lies 126 meV per atom above another structure of this formula, a measured one (COD 1518077) in space group P2_1."]}, "run_times": {"this_property": ["Our DFT code, r²SCAN+rVV10 single point with Bader charges (18 atoms, 75 k-points): 53 s on 16 vCPUs (Intel Xeon)."]}}